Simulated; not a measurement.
{"property": "core-level binding energies and their shifts (XPS)", "surface": "bare amorphous InGaZnO₄", "species": "SiHCl3 (trichlorosilane), adsorbed whole. Its Si is bonded to 1 O of the surface; its H is bonded to 1 Zn of the surface; 1 of its Cl is bonded to 1 Ga of the surface.", "structure_from": "r²SCAN+rVV10 in our DFT code relaxed it, after a search with a learned potential. It's the lowest structure found in which the adsorbate stays whole, but the search also met a lower product of a reaction. In that functional it lies at -1.42 eV from the clean slab and the free adsorbate.", "series": ["Core levels after adsorption of the chlorosilanes on bare amorphous InGaZnO₄, changing the number of Cl"], "slab": "The slab was cut from a glass that the learned potential PET-MAD-S 1.6 quenched from the melt, and that r²SCAN+rVV10 relaxed to zero stress. Its lower part is held, and carries three split water molecules. That potential placed the water, and annealed the slab, and r²SCAN+rVV10 then chose among several forms. Here its cell has 51 O, 12 Zn, 12 In, 12 Ga, 7 H, Si and 3 Cl in all, on 1.16 nm², which makes 0.86 of the added species per nm². This is one patch of 1.2 nm² of one glass, whose sites differ from each other and from other patches'.", "definition": "A binding energy is the energy that takes one electron out of that atom's core shell, with the other electrons relaxed and the nuclei held, as in the main line of an X-ray photoelectron spectrum (XPS). It counts from the clean face's vacuum level, with the substrate's own lines held where they are on the clean face, as spectra are aligned in practice. A measured spectrum counts from the sample's Fermi level, and so lies several eV lower, so it's the distances between the lines here, the substrate's included, that compare with one. A shift is this line less the other, so that a positive one is a higher binding energy. Its initial-state part is the change in the depth of the shell's Kohn–Sham level without a hole, and its final-state part is the rest, which is negative where the hole is better screened. Satellites, multiplets and vibrations are left out.", "method": "Plane-wave PAW DFT in VASP 6.6.1, in r²SCAN, HSE06 and PBEsol, all on that one structure, with a cutoff of 450 eV, real-space projectors, Gaussian smearing of 0.05 eV, the Γ point, and the Coulomb kernel cut off across the vacuum. The PAW files are O, Zn, In_d, Ga_d, H, Si_GW and Cl_GW. Each energy is the difference of two self-consistent total energies, with and without the hole (ΔSCF). The hole is spherical and has no spin, and the rest of the core is frozen. The runs have no spin. The electron leaves the slab. Our own classical correction turns the thin slab, with a hole in every cell, into a thick solid with one hole. It treats the hole as a charge in a layered dielectric (after Komsa and Pasquarello, Phys. Rev. Lett. 110, 095505, 2013), whose permittivity is the slab's own answer to a field in r²SCAN. With a hole the bands' fillings are held, with few or no empty bands, so VASP's warnings of too few bands and of their order are expected. The energy is minimised until a step gains under 3 meV, or for at most 16 steps (twice, if those still gain over 30), in PBEsol from the ground state's orbitals, and then in each other functional from the last one's. That aims at the state which grows out of the ground state, though where the hole pulls an empty level down, electrons can drift into it. Charges are Bader's, from critic2, and count the hole's own. They're only a rough guide to a shift, since a hole makes its atom's basin swell, and the border between two atoms of one element moves easily. So a species' gain of Bader electrons overstates what the hole draws from the slab, most of all where its atom is bonded to the surface. A bond here is a distance within about 0.4 Å of the sum of two covalent radii. For H that is 0.3 Å, but one of the species' that bridges to the surface stays bonded until it's about a fifth further off than in the free molecule.", "scale": "The calculation gives only differences, so each functional is made to match one measured line of each element, which no shift depends on: Si 2p3/2 at 107.1 eV in SiH4 gas (our estimate from the 107.3 eV that Ozaki et al., 2016 give for Si 2p, which we take for the doublet's centre); Cl 2p3/2 at 207.39 eV in HCl gas (as given by Beach, 1985); O 1s at 539.9 eV in H2O gas (as given by Ozaki et al., 2016); Ga 2p3/2 at 1116.4 eV from the Fermi level in gallium (as given by the X-Ray Data Booklet), with HSE06 made to match r²SCAN on GaMe3 gas instead; Zn 2p3/2 at 1021.8 eV from the Fermi level in zinc (as given by the X-Ray Data Booklet), with HSE06 made to match r²SCAN on ZnMe2 gas instead; In 3d5/2 at 443.9 eV from the Fermi level in indium (as given by the X-Ray Data Booklet), with HSE06 made to match r²SCAN on InMe3 gas instead. ", "known_errors": "Our lab check was on OH, water and small molecules on oxides, half of them on TiO₂. r²SCAN missed 14 measured shifts between two lines of one element in one sample by 0.30 eV on average, or 11% of their mean size (HSE06 by 0.31 eV and PBEsol by 0.29 eV), and by 1.1 at most, and had the right sign in 14 of the 14 of 0.2 eV or more. It missed 4 distances between lines of unlike elements by 0.34 eV on average, or 0.16% (HSE06 by 0.26 eV and PBEsol by 0.53 eV), and by 0.5 at most. That met our own marks. It had no case like this one, with such a species on this sort of substrate, so these values' errors may be larger. The scale of Ga, Zn and In is set in a metallic crystal, and carries over to other materials less well. On such scales r²SCAN's binding energies of gases were off from measurements by -0.1 to +0.1 eV for Sn, -1.2 to -0.3 eV for Ti, -1.1 to -0.3 eV for Cr, +0.3 to +0.4 eV for Fe and +0.2 to +0.9 eV for Co (at most 0.3%), and no other element was tested. A distance between such a line and another element's has that error too, and shifts between like compounds should be surer. On the molecules by which we chose the PAW files, r²SCAN's shifts differed on average from those of all-electron PySCF, whose whole core relaxes, by 0.18 eV for Si (7%; 6 molecules; 0.11 eV in the final-state part alone), 0.09 eV for Cl (3%; 7 molecules; 0.03 eV in the final-state part alone), 0.03 eV for O (2%; 8 molecules; 0.05 eV in the final-state part alone), 0.04 eV for Ga (2%; 4 molecules; 0.29 eV in the final-state part alone), 0.14 eV for Zn (6%; 3 molecules; 0.29 eV in the final-state part alone) and 0.04 eV for In (2%; 3 molecules; 0.08 eV in the final-state part alone). In tests on a few insulators and semiconductors, a line moved by 0.03 eV on average and 0.16 at most with the holes twice as far apart, at the same coverage (21 holes, in PBEsol); by 0.03 eV on average and 0.10 at most with a thicker slab (9 holes, in PBEsol); by 0.01 eV on average and 0.08 at most with a finer k-mesh (15 holes, in PBEsol); by 0.03 eV on average and 0.13 at most with a cutoff of 600 eV and exact projectors (9 holes, in r²SCAN). Between our thin slabs of one compound, the distance of the substrate's own lines from each other varies by up to about 0.4 eV (0.7 in SrTiO₃). No shift of a surface species from a free molecule was checked against measurements, and such a one also has the error of the face's vacuum level. The lines are for this coverage, and include the field of the species in the other cells. In three PBEsol tests outside metals, a quarter of the coverage moved a line by 0.14 to 0.37 eV, or 14 to 27% of the species' change to the vacuum level. A line also depends on its structure: bonds 0.02 Å shorter moved one molecule's Hf 4f by 0.22 eV.", "doubts_on_the_structure": ["It counts as whole, but has 1 Si–H bond stretched by over 18%, and so has gone part of the way to a reaction."], "substrate": {"about": "Its own lines are of a hole on one atom near the clean slab's middle, which is only 5 Å under its outermost atoms, moved by their initial-state shifts to the mean of that element's atoms there.", "binding_energy_eV": {"In 3d5/2": {"r²SCAN": 450.38, "HSE06": 450.5, "PBEsol": 450.19}, "Ga 2p3/2": {"r²SCAN": 1123.01, "HSE06": 1123.15, "PBEsol": 1122.76}, "Zn 2p3/2": {"r²SCAN": 1027.16, "HSE06": 1027.3, "PBEsol": 1027.0}, "O 1s": {"r²SCAN": 536.04, "HSE06": 536.05, "PBEsol": 536.09}}, "standard_deviation_of_those_atoms'_levels_in_r²SCAN_eV": {"In": 0.25, "Ga": 0.2, "Zn": 0.23, "O": 0.27}, "electronic_permittivity_in_the_slab's_middle_in_r²SCAN": 4.2, "change_of_the_vacuum_level_from_the_clean_face's_in_r²SCAN_eV": 0.02}, "lines": [{"line": "Si 2p3/2", "atom": "Si1", "which_is": "Si in SiHCl3, bonded to H and 3 Cl, and to O of the surface", "atoms_like_it_with_itself": 1, "bond_lengths_ang": {"H": [1.76], "Cl": [2.02, 2.11, 2.21], "surface O": [1.65]}, "height_over_the_clean_face's_outermost_heavy_atom_ang": -0.1, "binding_energy_eV": {"r²SCAN": 109.26, "HSE06": 109.41, "PBEsol": 108.96}, "shifts": [{"from": "free SiHCl3's Si bonded to H and 3 Cl", "eV": {"r²SCAN": -0.28, "HSE06": -0.2, "PBEsol": -0.42}, "initial-state_part_in_r²SCAN_eV": 1.19, "final-state_part_in_r²SCAN_eV": -1.47}], "in_r²SCAN": {"bader_charge_without_and_with_the_hole_e": [2.92, 2.35], "species'_gain_of_bader_electrons_with_the_hole": 0.39, "correction_for_the_hole's_images_already_included_eV": 2.81}}, {"line": "Cl 2p3/2", "atom": "Cl2", "which_is": "Cl in SiHCl3, bonded to Si, and to Ga of the surface", "atoms_like_it_with_itself": 1, "bond_lengths_ang": {"Si": [2.21], "surface Ga": [2.64]}, "height_over_the_clean_face's_outermost_heavy_atom_ang": -0.6, "binding_energy_eV": {"r²SCAN": 205.23, "HSE06": 205.25, "PBEsol": 205.14}, "shifts": [{"from": "free SiHCl3's Cl bonded to Si", "eV": {"r²SCAN": -1.37, "HSE06": -1.35, "PBEsol": -1.45}, "initial-state_part_in_r²SCAN_eV": 0.26, "final-state_part_in_r²SCAN_eV": -1.63}], "in_r²SCAN": {"bader_charge_without_and_with_the_hole_e": [-0.72, -0.01], "species'_gain_of_bader_electrons_with_the_hole": 0.2, "correction_for_the_hole's_images_already_included_eV": 2.74}}, {"line": "Cl 2p3/2", "atom": "Cl3", "which_is": "Cl in SiHCl3, bonded to Si", "atoms_like_it_with_itself": 2, "bond_lengths_ang": {"Si": [2.02]}, "height_over_the_clean_face's_outermost_heavy_atom_ang": 1.3, "binding_energy_eV": {"r²SCAN": 205.78, "HSE06": 205.83, "PBEsol": 205.7}, "shifts": [{"from": "free SiHCl3's Cl bonded to Si", "eV": {"r²SCAN": -0.82, "HSE06": -0.77, "PBEsol": -0.89}, "initial-state_part_in_r²SCAN_eV": 0.4, "final-state_part_in_r²SCAN_eV": -1.22}], "in_r²SCAN": {"bader_charge_without_and_with_the_hole_e": [-0.71, 0.04], "species'_gain_of_bader_electrons_with_the_hole": 0.21, "range_of_the_like_atoms'_initial-state_shifts_from_this_one_eV": [0.0, 0.32], "correction_for_the_hole's_images_already_included_eV": 2.95}}, {"line": "O 1s", "atom": "O4", "which_is": "surface O bonded to 3 Zn, and to Si of the species", "atoms_like_it_with_itself": 1, "bond_lengths_ang": {"Zn": [2.04, 2.06, 2.23], "species Si": [1.65]}, "height_over_the_clean_face's_outermost_heavy_atom_ang": -1.6, "binding_energy_eV": {"r²SCAN": 537.64, "HSE06": 537.66, "PBEsol": 537.63}, "shifts": [{"from": "the substrate's own line", "eV": {"r²SCAN": 1.61, "HSE06": 1.61, "PBEsol": 1.55}, "initial-state_part_in_r²SCAN_eV": 1.21, "final-state_part_in_r²SCAN_eV": 0.4}], "in_r²SCAN": {"bader_charge_without_and_with_the_hole_e": [-1.47, -0.9], "correction_for_the_hole's_images_already_included_eV": 2.65}}, {"line": "Ga 2p3/2", "atom": "Ga5", "which_is": "surface Ga bonded to 4 O, and to Cl of the species", "atoms_like_it_with_itself": 1, "bond_lengths_ang": {"O": [1.81, 1.84, 1.85, 2.09], "species Cl": [2.64]}, "height_over_the_clean_face's_outermost_heavy_atom_ang": -1.8, "binding_energy_eV": {"r²SCAN": 1123.12, "HSE06": 1123.25, "PBEsol": 1122.87}, "shifts": [{"from": "the substrate's own line", "eV": {"r²SCAN": 0.11, "HSE06": 0.1, "PBEsol": 0.11}, "initial-state_part_in_r²SCAN_eV": -0.09, "final-state_part_in_r²SCAN_eV": 0.2}], "in_r²SCAN": {"bader_charge_without_and_with_the_hole_e": [1.85, 2.21], "correction_for_the_hole's_images_already_included_eV": 2.57}}, {"line": "Zn 2p3/2", "atom": "Zn6", "which_is": "surface Zn bonded to H and 3 O", "atoms_like_it_with_itself": 1, "bond_lengths_ang": {"H": [1.62], "O": [1.83, 2.02, 2.23]}, "height_over_the_clean_face's_outermost_heavy_atom_ang": -0.9, "binding_energy_eV": {"r²SCAN": 1028.45, "HSE06": 1028.61, "PBEsol": 1028.28}, "shifts": [{"from": "the substrate's own line", "eV": {"r²SCAN": 1.3, "HSE06": 1.31, "PBEsol": 1.29}, "initial-state_part_in_r²SCAN_eV": 1.31, "final-state_part_in_r²SCAN_eV": -0.01}], "in_r²SCAN": {"bader_charge_without_and_with_the_hole_e": [1.18, 1.74], "correction_for_the_hole's_images_already_included_eV": 2.68}}], "agreement_of_the_functionals": {"shifts_whose_sign_they_agree_on": 6, "shifts_whose_sign_they_disagree_on": 0, "their_mean_span": "0.09 eV, or 10% of the shifts' mean size"}, "clean_face's_top_atoms'_binding_energies_in_r²SCAN_eV": ["Ga bonded to 4 O, 2.5 Å deep: 1122.68", "Ga bonded to 4 O, 1.2 Å deep: 1123.17", "Zn bonded to 3 O, 3.0 Å deep: 1027.48", "Zn bonded to 3 O, 1.9 Å deep: 1028.13", "O bonded to Ga and In, 0.0 Å deep: 535.19", "O bonded to 2 Ga and Zn, 3.1 Å deep: 536.43", "O bonded to Zn and 2 Ga, 0.9 Å deep: 537.14", "O bonded to Ga, Zn and In, 2.0 Å deep: 536.06", "O bonded to Ga, Zn and In, 2.1 Å deep: 536.50", "O bonded to 3 Ga, 2.8 Å deep: 535.98", "O bonded to 3 Ga, 1.5 Å deep: 537.15", "O bonded to 2 Ga, 0.4 Å deep: 535.70"], "structure": {"about": "In Å, with z along the outward normal. The atoms with lines are numbered, and the rest of the species and the slab's nearest atoms follow.", "cell_ang": [[10.829, 0.0, 0.0], [0.318, 10.751, 0.0], [0.0, 0.0, 23.0]], "atoms": ["Si1 0.00 0.00 0.00", "Cl2 1.97 0.83 -0.52", "Cl3 0.62 -1.38 1.35", "O4 -0.35 -0.48 -1.54", "Ga5 3.96 -0.41 -1.74", "Zn6 -2.42 -0.99 -0.88", "H -1.65 -0.42 0.43", "Cl -0.65 1.87 0.72", "O 4.43 -1.54 -0.40", "O -3.38 -2.56 -0.94", "O 4.51 1.29 -2.16", "O 2.82 -0.98 -3.09", "O -3.16 0.23 -2.30", "Zn -1.35 1.01 -2.51", "Zn 0.97 -0.71 -3.11", "O 5.45 -1.38 -2.83", "Ga 5.62 -2.53 -1.34", "O -0.12 0.82 -4.01", "Ga 4.09 -1.85 -4.20", "In -0.81 4.33 -1.08", "Zn 6.33 1.59 -1.86", "O 0.16 -2.03 -4.33", "O -1.29 2.88 -2.50", "Ga -3.09 -4.36 -1.23", "In 3.64 2.58 -3.65", "Ga -3.81 -0.26 -4.10"]}, "run_times": ["the ground state of a slab in VASP, in PBEsol and then r²SCAN and then HSE06, with its answer to a field (98 atoms): 1,723 s on 16 vCPUs (AMD EPYC).", "a core hole of a slab in VASP, in PBEsol and then r²SCAN and then HSE06, 6 runs (98 atoms): 897 to 1,231 s each on 16 vCPUs (AMD EPYC)."]}